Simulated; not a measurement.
{"formula": "C22H14Br2O2", "space_group": "P-1", "property": "orbital make-up of the electronic states", "method": {"name": "r²SCAN+rVV10, with Löwdin's projections of the states", "program": "our DFT code", "known_error": "In our tests on 61 crystals, our DFT code and VASP agreed within 0.05 eV on a centre and 1 point on a share nine times in ten, but another choice of orbitals often changes a share by 10 to 60% of itself, and typically moves a centre by 0.1 eV, or by 0.3 for an early metal's d and 0.7 for a metal's p."}, "notes": ["Our DFT code projects the states on free atoms' orbitals, made orthogonal by Löwdin's method, and our own script averages over energy, so counts and shares are approximate.", "A shell's centre is the mean energy of the middle 80% of its filled states, over all its element's atoms, and its marks are the means around their 10% and 90% points. Its count includes its share of the bonds, so a formally empty shell has one too.", "Energies are from the valence-band top, and states are counted down to −12 eV. A shell may have gaps between its marks, so its centre is a mean and needn't be a level. Weight in a distant band can pull a mark far out, and the centre too.", "The shares of the highest filled and the lowest empty state are means over any states that are degenerate with them. Those within 0.3 eV can differ, since a flatter band nearby can outweigh that state.", "The rest of the states lies in shells that aren't named, such as most elements' outer s, or in no orbital, as between the atoms.", "These states are calculated without spin–orbit coupling, which would split Br 4p."], "caution": "Some of these results are doubtful; see the notes after them.", "structure": {"cell": {"a": 8.155, "b": 8.597, "c": 12.851, "alpha": 104.93, "beta": 91.69, "gamma": 107.44}, "sites": [["C", "2i", 0.0242, 0.2386, 0.4334], ["C", "2i", 0.0434, 0.3257, 0.5464], ["C", "2i", 0.076, 0.7517, 0.3899], ["C", "2i", 0.1174, 0.9126, 0.6099], ["C", "2i", 0.1455, 0.3062, 0.3676], ["C", "2i", 0.1789, 0.4808, 0.5866], ["C", "2i", 0.1772, 0.875, 0.017], ["C", "2i", 0.201, 0.9053, 0.4321], ["C", "2i", 0.2128, 0.7665, 0.9263], ["C", "2i", 0.2252, 0.9878, 0.544], ["C", "2i", 0.2496, 0.1983, 0.8782], ["C", "2i", 0.28, 0.4539, 0.4107], ["C", "2i", 0.2954, 0.5433, 0.5206], ["C", "2i", 0.2924, 0.1067, 0.7726], ["C", "2i", 0.2922, 0.9391, 0.1108], ["C", "2i", 0.362, 0.7208, 0.9292], ["C", "2i", 0.355, 0.2358, 0.7064], ["C", "2i", 0.3704, 0.1501, 0.5896], ["C", "2i", 0.3583, 0.2521, 0.969], ["C", "2i", 0.4348, 0.0282, 0.785], ["C", "2i", 0.4422, 0.894, 0.1152], ["C", "2i", 0.4789, 0.7836, 0.0233], ["H", "2i", 0.06, 0.9091, 0.014], ["H", "2i", 0.1309, 0.2393, 0.2823], ["H", "2i", 0.1243, 0.7185, 0.8523], ["H", "2i", 0.1293, 0.227, 0.8749], ["H", "2i", 0.1904, 0.5515, 0.671], ["H", "2i", 0.2857, 0.9651, 0.3802], ["H", "2i", 0.26, 0.3028, 0.7096], ["H", "2i", 0.2686, 0.0252, 0.1823], ["H", "2i", 0.3735, 0.5024, 0.3592], ["H", "2i", 0.3694, 0.237, 0.5406], ["H", "2i", 0.3974, 0.6628, 0.5542], ["H", "2i", 0.3902, 0.6388, 0.8575], ["H", "2i", 0.4778, 0.3288, 0.7476], ["H", "2i", 0.4944, 0.1255, 0.5828], ["O", "2i", 0.1347, 0.9772, 0.72], ["O", "2i", 0.4474, 0.91, 0.713], ["Br", "2i", 0.0692, 0.6402, 0.2402], ["Br", "2i", 0.2909, 0.3772, 0.0963]], "relaxed_in": "r²SCAN+rVV10", "starting_structure": "a measured one from the Crystallography Open Database"}, "values": {"filled_shells": {"C 2p": {"electrons_per_atom": 2.7, "centre_eV": -5.49, "lower_mark_eV": -9.9, "upper_mark_eV": -1.7}, "H 1s": {"electrons_per_atom": 0.7, "centre_eV": -6.21, "lower_mark_eV": -10.1, "upper_mark_eV": -3.6}, "O 2p": {"electrons_per_atom": 4.4, "centre_eV": -4.78, "lower_mark_eV": -8.8, "upper_mark_eV": -1.4}, "Br 4p": {"electrons_per_atom": 5.0, "centre_eV": -3.24, "lower_mark_eV": -6.3, "upper_mark_eV": -1.9}}, "shares_within_0.3_eV_of_the_valence_band_top_percent": {"C 2p": 74, "O 2p": 16, "Br 4p": 8, "H 1s": 1, "the rest": 2}, "shares_within_0.3_eV_of_the_conduction_band_bottom_percent": {"C 2p": 75, "O 2p": 18, "Br 4p": 1, "H 1s": 1, "the rest": 5}, "shares_of_the_highest_filled_state_percent": {"C 2p": 75, "O 2p": 14, "Br 4p": 9, "H 1s": 1, "the rest": 2}, "shares_of_the_lowest_empty_state_percent": {"C 2p": 75, "O 2p": 18, "H 1s": 1, "Br 4p": 1, "the rest": 5}}, "ground_state": {"method": "r²SCAN+rVV10", "program": "our DFT code", "energy_above_hull_meV_per_atom": 224, "magnetic_order": "none"}, "notes_on_the_results": {"notes": ["What a shell has below the lowest energy that is counted, as in the 2s bands of N, O and F, is left out, so its count can be short. That limit may run through a band here, so the marks and centres of H 1s may depend on it.", "The remaining notes are on the crystal's structure and ground state.", "Its volume ends 6% smaller than in the measured structure from which it began. The calculation leaves out thermal and zero-point expansion.", "In our tests on crystals of molecules, so narrow a gap in r²SCAN+rVV10 was typically 25 to 40% narrower than HSE06's, which may itself be too narrow."]}, "run_times": {"this_property": ["Our DFT code, r²SCAN+rVV10 single point with density of states (80 atoms, 48 k-points, 245-point k-mesh for the density of states): 4.2 min on 16 vCPUs (AMD EPYC)."]}}